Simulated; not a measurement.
{"formula": "Ca2Cu7Al3", "space_group": "P2/m", "property": "plasma frequency and Fermi velocity", "method": {"name": "r²SCAN", "program": "The DFT code and BoltzTraP2 26.3.1", "known_error": "In our tests on 28 metals, its plasma frequencies missed the measured ones by 13% in the median and were mostly too high, most of all in the magnets Fe and FeSn, at 1.7 and 2.6 times the measured."}, "notes": ["BoltzTraP2 interpolated the bands from 6016 irreducible k-points. The sums over the Fermi surface are at 300 K, without spin–orbit coupling. The plasma frequency is Drude's, unscreened. All electrons are taken to have one mean free path λ, which isn't calculated. Correlations that make electrons heavier are left out."], "structure": {"cell": {"a": 5.184, "b": 4.083, "c": 8.908, "beta": 90.77}, "sites": [["Ca", "2m", 0.2506, 0, 0.2458], ["Cu", "1b", 0, 0.5, 0], ["Cu", "1e", 0.5, 0.5, 0], ["Cu", "1f", 0, 0.5, 0.5], ["Cu", "2m", 0.2487, 0, 0.5846], ["Cu", "2m", 0.2495, 0, 0.917], ["Al", "1h", 0.5, 0.5, 0.5], ["Al", "2n", 0.2395, 0.5, 0.7554]], "relaxed_in": "r²SCAN", "starting_structure": "a calculated one from the Open Quantum Materials Database"}, "values": {"plasma_frequency_eV": 5.76, "rms_fermi_velocity_1e5_m_per_s": 6.71, "resistivity_times_mean_free_path_1e-16_ohm_m2": 10.9, "lowest_plasma_frequency_eV": 4.88, "highest_plasma_frequency_eV": 6.68, "resistivity_times_mean_free_path_along_best_axis_1e-16_ohm_m2": 8.41, "resistivity_times_mean_free_path_along_worst_axis_1e-16_ohm_m2": 14.5}, "ground_state": {"method": "r²SCAN", "program": "dft", "energy_above_hull_meV_per_atom": 5, "magnetic_order": "none"}, "notes_on_the_results": {"notes": ["The plasma frequency is 6.68 eV along b, 5.57 at 9° from the normal to the ab plane and 4.88 at 9° from a, with a root mean square of 5.76. On their own k-mesh, these sums have 0.44 states per eV and atom at the Fermi level.", "The resistivity times λ is 8.41 × 10⁻¹⁶ Ω m² along b, 11.5 at 11° from the normal to the ab plane and 14.5 at 11° from a, with a harmonic mean of 10.9."]}, "run_times": {"this_property": ["r²SCAN single point with band energies, 17 runs (12 atoms, 252 k-points): from 15 s (bands at 116 k-points) to 39 s (bands at 860 k-points) on 16 vCPUs, summing to 7.5 min.", "BoltzTraP2, band interpolation and Boltzmann transport, 4 runs (12 atoms, 8 bands): from 9 s (116 irreducible k-points) to 46 s (2,184 irreducible k-points) on 4 vCPUs (AMD EPYC), summing to 88 s.", "BoltzTraP2, band interpolation and Boltzmann transport (12 atoms, 8 bands, 6,016 irreducible k-points): 95 s on 32 vCPUs (Intel Xeon).", "Together these used 2.9 vCPU-hours."]}}